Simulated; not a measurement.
{"formula": "LaRhPtIn2", "space_group": "P4/nmm", "property": "relaxed structure and formation energy", "method": {"name": "r²SCAN", "program": "our DFT code", "known_error": "On alloys and other crystals with few anions or none in our tests, it missed measured formation enthalpies by 0.05 eV per atom and volumes by 1.5% on average. Its competing phases and elements may have used any of our builds. Put on one zero, their energies agreed within 0.13 meV per atom in nine of ten, but about one magnetic run in fifty ended in another state."}, "notes": ["A learned potential took the relaxation's first steps, and DFT finished it. No distortion of lower symmetry was looked for, except any that an order of spins or orbitals brings, so the crystal may be unstable against one.", "The values with spin–orbit coupling rest on a further run, with no atom moved. All the others leave it out. In our tests on six compounds, our DFT code and VASP differed by 0.01 eV per atom on average in the coupling's effect on the formation energy.", "The hull is built from a list of measured and predicted phases of these elements, in the same method. Most of those were relaxed by a learned potential and then loosely by DFT, which in a few left the potential's cell as it was.", "In our tests the cohesive energies of 22 transition metals missed by 0.4 eV per atom on average, and a compound carries its elements' errors in proportion.", "The states at the Fermi level are averaged over about 0.1 eV.", "A label such as In1 counts that element's sites, in the structure's order.", "The formation energy is relative to double hcp La, fcc Rh, fcc Pt and tetragonal In.", "Our list of phases has no other structure of this formula, so none was compared."], "values": {"formation_energy_eV_per_atom": -0.791, "energy_above_hull_meV_per_atom": 77, "cohesive_energy_eV_per_atom": 4.76, "band_gap_eV": 0.0, "states_at_fermi_level_per_eV_per_atom": 0.55, "unenhanced_sommerfeld_coefficient_mJ_per_K2_per_mol_of_atoms": 1.3, "density_g_per_cm3": 9.86, "volume_Å3_per_atom": 22.44, "magnetic_order": "none", "formation_energy_with_spin_orbit_eV_per_atom": -0.781, "band_gap_with_spin_orbit_eV": 0.0, "states_at_fermi_level_with_spin_orbit_per_eV_per_atom": 0.53, "dimensions_of_bonding": 3, "is_polar": false, "nearest_neighbours_Å": {"Pt–In": 2.62, "Rh–In": 2.62, "La–Rh": 3.39}, "neighbours": {"La": "4 Rh at 3.39 Å, 8 In (4 at 3.45 and 4 at 3.66 Å) and 4 Pt at 3.52 Å", "Rh": "4 In at 2.62 Å, 4 Rh at 3.23 Å and 4 La at 3.39 Å", "Pt": "5 In (1 at 2.62 and 4 at 2.72 Å) and 4 La at 3.52 Å", "In1": "4 Pt at 2.72 Å, 4 In at 3.23 Å and 4 La at 3.66 Å [distorted cuboctahedron]", "In2": "1 Pt at 2.62 Å, 4 Rh at 2.62 Å and 4 La at 3.45 Å"}, "lowest_mixture_of_other_formulas": [{"formula": "LaPtIn", "space_group": "P-62m", "share_of_atoms": 0.6, "formation_energy_eV_per_atom": -1.104, "structure_is_from": "the Materials Project"}, {"formula": "RhIn", "space_group": "Pm-3m", "share_of_atoms": 0.4, "formation_energy_eV_per_atom": -0.515, "structure_is_from": "the Materials Project"}], "energy_above_that_mixture_meV_per_atom": 77}, "structure": {"origin_choice": 2, "cell": {"a": 4.571, "c": 10.744}, "sites": [["La", "2c", 0.25, 0.25, 0.2336], ["Rh", "2a", 0.75, 0.25, 0], ["Pt", "2c", 0.25, 0.25, 0.6366], ["In", "2b", 0.75, 0.25, 0.5], ["In", "2c", 0.25, 0.25, 0.8801]], "relaxed_in": "r²SCAN", "before_relaxation": {"source": "a calculated one from the Open Quantum Materials Database", "space_group": "P4/nmm", "origin_choice": 2, "cell": {"a": 4.584, "c": 10.778}, "sites": [["La", "2c", 0.25, 0.25, 0.235], ["Rh", "2a", 0.75, 0.25, 0], ["Pt", "2c", 0.25, 0.25, 0.6368], ["In", "2b", 0.75, 0.25, 0.5], ["In", "2c", 0.25, 0.25, 0.8791]]}}, "notes_on_the_results": {"notes": ["No lower state came from starting with parallel or opposed spins."]}, "run_times": {"relaxation_and_ground_state": ["The learned potential PET-MAD, first guess at the structure, which DFT may not use (10 atoms): 8 s on 4 vCPUs (AMD EPYC).", "Our DFT code, r²SCAN single point, 9 runs: from 12 s (10 atoms, 144 k-points, light settings) to 33 s (20 atoms, 72 k-points, spin-polarised, light settings) on 4 vCPUs (Intel Xeon), summing to 3.2 min.", "Our DFT code, r²SCAN single point, 2 runs (20 atoms, 72 k-points, spin-polarised, light settings): 11 to 13 s each on 16 vCPUs (AMD EPYC).", "Our DFT code, r²SCAN relaxation (10 atoms, 192 k-points, 6 steps): 10 s on 16 vCPUs (AMD EPYC).", "Our DFT code, r²SCAN single point with band energies (10 atoms, 196 k-points, bands at 121 k-points): 10 s on 16 vCPUs (AMD EPYC).", "Our DFT code, r²SCAN single point with density of states (10 atoms, 147 k-points, 1,176-point k-mesh for the density of states): 19 s on 16 vCPUs (AMD EPYC).", "Our DFT code, r²SCAN+SOC single point with density of states (10 atoms, 147 k-points, 1,176-point k-mesh for the density of states): 29 s on 16 vCPUs (AMD EPYC).", "Together these used 38 vCPU-minutes."]}}